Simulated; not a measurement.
{"formula": "Ti5PtSb2", "space_group": "I4/mcm", "property": "magnetic ground state among collinear orders", "method": {"name": "r²SCAN", "program": "dft", "known_error": "On metals with no moment on V to Ni or in an f shell in our tests, it told rightly whether a magnet has a net moment or is an antiferromagnet in 4 of 7, gave moments to 7 of 18 that have no magnetic order, and made weak magnets' moments several times too large. Its competing phases and elements may have used any of our builds. Put on one zero, their energies agreed within 0.13 meV per atom in nine of ten, but about one magnetic run in fifty ended in another state."}, "notes": ["The moments are spins alone, and a site's is that within a sphere whose radius is about 0.4 of its atom's shortest bond.", "A label such as Ti1 counts that element's sites, in the structure's order.", "The values with spin–orbit coupling rest on a further run, with no atom moved and the spins started along c. All the others leave it out."], "caution": "Some of these results are doubtful; see the notes after them.", "values": {"magnetic_order": "ferromagnetic", "kind_of_order_is_decided_in_this_method": false, "net_moment_μB_per_formula_unit": 1.83, "magnetisation_T": 0.15, "site_moments_μB": {"Ti1": -0.09, "Ti2": 0.36, "Pt": 0.08}, "spin_polarisation_at_fermi_level_percent": -14, "with_spin_orbit": {"sizes_of_spin_moments_μB": {"Ti": {"from": 0.1, "to": 0.36}}, "net_spin_moment_μB_per_formula_unit": 1.79}, "without_it_on_the_same_k_points": {"sizes_of_spin_moments_μB": {"Ti": {"from": 0.1, "to": 0.37}}, "net_spin_moment_μB_per_formula_unit": 1.82}, "list_of_orders": [{"order": "parallel spins", "energy_meV_per_magnetic_atom": 0}, {"order": "spins opposed in none of the Ti2–Ti2 pairs at 3.06 Å, all of the Ti1–Ti2 pairs at 3.34 Å and all of the Ti2–Ti2 pairs at 3.36 Å (0.5 μB on Ti)", "energy_meV_per_magnetic_atom": 3.0}, {"order": "spins opposed in all of the Ti2–Ti2 pairs at 3.06 Å and all at 3.36 Å", "energy_meV_per_magnetic_atom": 4.6}]}, "structure": {"cell": {"a": 10.44, "c": 5.261}, "sites": [["Ti", "4b", 0, 0.5, 0.25], ["Ti", "16k", 0.075, 0.2161, 0], ["Pt", "4a", 0, 0, 0.25], ["Sb", "8h", 0.1625, 0.6625, 0]], "relaxed_in": "r²SCAN", "starting_structure": "a calculated one, made by putting other elements into a structure from the Materials Project or the Crystallography Open Database and relaxing it with the learned potential PET-OMat"}, "ground_state": {"method": "r²SCAN", "program": "dft", "energy_above_hull_meV_per_atom": 9}, "notes_on_the_results": {"notes": ["By their coarse meshes of k-points, the list's energies can be several meV off.", "The polarisation is averaged over about 0.1 eV, and is negative since it favours the minority spin.", "The magnetic order is undecided, since the lowest states are too close to rank with confidence. One of them has opposed spins and no net moment, and the values are for another. DFT often gives a metal weak moments that the real one lacks, so this one's may not be real.", "This is the lowest state found from 32 collinear starts. The list's distances and energies, per magnetic atom, are from rougher runs with fewer k-points, on the structure relaxed from parallel spins. With the two compared states relaxed and with the full k-points, the best other state lies 1.8 meV per magnetic atom higher. The list leaves out further states, from +13.9 up. The atoms that count as magnetic here are 4/5 of the Ti."]}}